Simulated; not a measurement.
{"material": "amorphous Zr₅₂Ta₂₅Al₂₃ oxide", "family": "optical oxide films and glasses", "design": {"base": "Zr", "second": "Ta", "second_percent": 25, "third": "Al", "third_percent": 23, "fourth": null, "fourth_percent": 0}, "nominal_atomic_percent": {"Al": 7.64, "O": 66.78, "Ta": 8.31, "Zr": 17.28}, "method": "One cell of this glass, which learned potentials quenched from the melt and DFT then relaxed. One cell's values scatter about the glass's. Springs kept the hot anions from pairing. So fast a quench leaves more disorder than a real glass has, and the composition may really crystallise or unmix. VASP then calculated the cells in r²SCAN+rVV10 at one k-point, without spin. A cell counts as relaxed if no force is over 0.15 eV/Å. A learned potential proposes how the ions follow a strain or a field, and directions in which it slides are pinned. That can leave one cell's modulus a fifth too high. The moduli are Voigt's averages, an upper bound. Neighbours are counted within 1.32 times the cation's usual distance to its three nearest anions, and their means are over the cations. The mean bond length averages each kind of bond's median. The formation energy is from the elements' crystals and molecules, whose runs had their own cutoff and k-meshes, with no correction. The electrons' responses are plain r²SCAN's. The spectrum is of independent electrons on a finer mesh, with the empty bands raised by HSE06's shift. Tauc's line is fitted where α is 30,000 to 200,000 per cm, and no gap is given where it ends well below the cells' lowest transitions. The index is at 633 nm, from ε∞ in a finite field, with that spectrum's dispersion.", "check_against_measurements": {"summary": "Against measurements on dense films and bulk glasses of oxides and oxynitrides, this method's mean error, and its root-mean-square error in a change, were: density 1% low and 5% (45 cases); Young's modulus 18% low and 21% (29 cases); index 1% high and 3% (34 cases); dielectric constant κ 3% low and 37% (76 cases); Tauc gap 13% low and 23% (31 cases, and 1 with no value). Over amorphous materials of all sorts, they were 1% high and 2% for 50 bond lengths, and 1% high and 13% for 53 coordination numbers. No formation energy or thermal conductivity was compared.", "properties": {"density": {"bar": "met", "least_change_taken_as_resolved": "12%"}, "Young's modulus": {"bar": "missed, with an error in a change of 21% (23% among films), against a bar of 11% and 64% for predicting no change", "least_change_taken_as_resolved": "26%"}, "refractive index": {"bar": "missed, with an error in a change of 4.1% among films, against a bar of 3.5% and 19% for predicting no change", "least_change_taken_as_resolved": "7%"}, "dielectric constant κ": {"bar": "missed, with an error in a change of 37% (45% among films), against a bar of 15% and 90% for predicting no change", "least_change_taken_as_resolved": "57%"}, "Tauc gap": {"bar": "missed, with an error in a change of 23%, against a bar of 9% and 39% for predicting no change", "least_change_taken_as_resolved": "26%"}, "mean bond length": {"bar": "missed, with an error in a change of 2.7% among films, against a bar of 2% and 22% for predicting no change", "least_change_taken_as_resolved": "4%"}, "mean coordination number": {"bar": "missed, with an error in a change of 13% (15% among films), against a bar of 10% and 69% for predicting no change", "least_change_taken_as_resolved": "17%"}}}, "known_limit": "In the comparison with measurements, five of nine films with much La or Zr had a calculated κ of 1.6 to 1.8 times the measured one, though two of LaLuO₃ had a third too little. So a rise in κ that comes from adding either may not be real.", "atoms_in_the_cell": {"Al": 8, "O": 68, "Ta": 8, "Zr": 18}, "density_g_per_cm3": 5.708, "youngs_modulus_gpa": 134.143, "mean_coordination": 5.853, "mean_bond_length_angstrom": 2.03, "formation_energy_ev_per_atom": -3.404, "static_dielectric_constant": 18.313, "refractive_index": 2.062, "tauc_gap_ev": 4.933, "bulk_modulus_gpa": 109.939, "shear_modulus_gpa": 51.727, "electronic_dielectric_constant": 4.107, "hse06_gap_between_levels_at_gamma_ev": 4.759, "failures": [], "structure_from_the_learned_potential": {"cubic_cell_side_angstrom": 10.861, "positions_angstrom": {"Al": [[7.883, 2.83, 6.582], [7.195, 10.291, 1.366], [5.57, 3.212, 8.132], [3.942, 4.919, 10.259], [1.06, 5.09, 3.258], [2.202, 3.078, 8.466], [10.072, 10.267, 0.106], [9.629, 1.272, 2.111]], "O": [[7.157, 4.118, 7.892], [2.26, 1.875, 2.468], [5.931, 6.993, 2.713], [2.41, 8.854, 6.576], [4.729, 2.584, 1.231], [1.275, 9.044, 3.562], [6.249, 10.027, 2.803], [9.642, 0.414, 9.544], [1.836, 1.404, 8.191], [4.051, 5.194, 1.164], [7.182, 8.818, 0.381], [1.887, 4.22, 1.91], [8.908, 10.709, 1.355], [8.157, 5.661, 3.261], [0.948, 0.788, 5.405], [8.648, 6.437, 10.766], [2.859, 8.065, 1.127], [3.268, 0.018, 4.895], [9.197, 2.567, 7.817], [0.745, 6.944, 8.314], [2.204, 6.629, 2.841], [5.161, 7.25, 0.239], [5.779, 10.261, 5.484], [7.441, 7.075, 5.321], [2.087, 9.213, 9.205], [5.478, 4.303, 9.663], [3.49, 3.079, 4.684], [10.632, 1.724, 0.733], [0.512, 3.223, 9.653], [10.646, 10.346, 7.055], [6.942, 4.961, 0.948], [8.314, 3.144, 10.477], [4.548, 8.251, 8.403], [1.531, 4.118, 7.203], [3.148, 6.203, 9.385], [0.251, 7.508, 5.564], [9.113, 8.08, 2.414], [5.313, 5.41, 6.123], [2.735, 6.493, 6.667], [7.522, 4.264, 5.487], [9.326, 5.42, 8.554], [10.459, 0.643, 3.476], [0.358, 6.905, 0.114], [5.989, 3.685, 3.224], [3.518, 10.418, 2.387], [9.017, 7.757, 7.668], [8.18, 0.167, 6.71], [6.273, 2.07, 6.679], [2.917, 3.487, 10.089], [0.706, 9.796, 0.918], [6.819, 9.783, 8.513], [10.714, 6.402, 3.109], [2.751, 0.964, 10.86], [4.192, 0.113, 7.485], [5.745, 1.653, 9.003], [4.155, 5.466, 3.701], [1.669, 5.393, 4.924], [8.94, 2.114, 5.252], [6.624, 0.996, 0.769], [9.288, 9.493, 4.812], [9.69, 8.876, 9.911], [8.474, 2.537, 2.486], [4.731, 9.949, 10.518], [6.806, 6.798, 8.83], [4.046, 8.183, 3.942], [3.885, 3.405, 7.634], [9.561, 5.517, 5.732], [10.846, 3.751, 3.666]], "Ta": [[4.084, 6.834, 2.061], [9.743, 2.329, 9.532], [10.067, 7.022, 9.507], [4.685, 9.943, 3.849], [5.991, 0.196, 7.163], [5.904, 8.3, 9.739], [9.84, 0.296, 5.423], [2.764, 7.651, 8.254]], "Zr": [[3.434, 4.559, 6.004], [1.743, 0.265, 3.527], [4.838, 1.12, 10.627], [6.757, 3.04, 1.491], [2.162, 0.016, 6.89], [8.991, 9.73, 8.04], [2.137, 7.609, 4.884], [0.45, 5.696, 6.691], [6.18, 5.516, 4.302], [7.801, 6.001, 6.963], [1.629, 2.633, 0.646], [7.675, 6.975, 1.607], [3.775, 3.531, 2.818], [7.463, 4.977, 9.832], [9.009, 3.866, 4.03], [0.732, 7.82, 1.905], [2.675, 9.812, 0.143], [9.365, 7.442, 4.413]]}}, "structure_relaxed_by_dft": {"cubic_cell_side_angstrom": 10.852, "positions_angstrom": {"Al": [[7.886, 2.837, 6.571], [7.154, 10.323, 1.322], [5.597, 3.178, 8.132], [3.975, 4.888, 10.268], [1.063, 5.065, 3.274], [2.207, 3.076, 8.47], [10.029, 10.223, 0.116], [9.589, 1.307, 2.104]], "O": [[7.151, 4.116, 7.887], [2.266, 1.887, 2.484], [5.934, 7.008, 2.704], [2.394, 8.844, 6.593], [4.702, 2.555, 1.251], [1.254, 9.016, 3.569], [6.204, 10.066, 2.756], [9.633, 0.406, 9.552], [1.85, 1.402, 8.173], [4.077, 5.176, 1.177], [7.177, 8.826, 0.376], [1.899, 4.225, 1.925], [8.872, 10.732, 1.344], [8.152, 5.686, 3.255], [0.94, 0.799, 5.375], [8.651, 6.455, 10.748], [2.829, 8.031, 1.136], [3.248, 0.024, 4.861], [9.176, 2.549, 7.827], [0.769, 6.904, 8.302], [2.182, 6.611, 2.856], [5.122, 7.28, 0.258], [5.768, 10.234, 5.46], [7.435, 7.086, 5.307], [2.093, 9.155, 9.257], [5.518, 4.198, 9.733], [3.537, 3.077, 4.714], [10.597, 1.796, 0.742], [0.546, 3.228, 9.622], [10.631, 10.351, 7.045], [6.955, 5.004, 0.946], [8.327, 3.157, 10.475], [4.542, 8.264, 8.384], [1.572, 4.116, 7.195], [3.201, 6.168, 9.37], [0.25, 7.48, 5.582], [9.17, 8.077, 2.387], [5.361, 5.442, 6.151], [2.776, 6.492, 6.648], [7.512, 4.26, 5.468], [9.329, 5.404, 8.541], [10.424, 0.641, 3.452], [0.373, 6.858, 0.124], [5.971, 3.724, 3.187], [3.461, 10.378, 2.364], [9.0, 7.737, 7.661], [8.167, 0.164, 6.691], [6.275, 2.074, 6.649], [2.952, 3.452, 10.09], [0.67, 9.796, 0.948], [6.816, 9.766, 8.5], [10.695, 6.353, 3.128], [2.71, 0.96, 0.015], [4.19, 0.125, 7.444], [5.779, 1.601, 8.958], [4.145, 5.485, 3.729], [1.665, 5.364, 4.939], [8.947, 2.13, 5.244], [6.593, 1.024, 0.708], [9.286, 9.476, 4.809], [9.702, 8.851, 9.888], [8.428, 2.563, 2.485], [4.713, 9.965, 10.501], [6.772, 6.781, 8.841], [4.036, 8.174, 3.922], [3.915, 3.414, 7.659], [9.538, 5.495, 5.708], [10.849, 3.705, 3.65]], "Ta": [[4.07, 6.829, 2.073], [9.757, 2.325, 9.544], [10.081, 6.995, 9.498], [4.667, 9.941, 3.84], [6.0, 0.199, 7.146], [5.879, 8.31, 9.734], [9.829, 0.306, 5.406], [2.759, 7.631, 8.256]], "Zr": [[3.457, 4.56, 6.026], [1.706, 0.254, 3.492], [4.79, 1.154, 10.579], [6.73, 3.065, 1.45], [2.175, 0.025, 6.855], [8.984, 9.719, 8.031], [2.14, 7.586, 4.89], [0.435, 5.664, 6.678], [6.174, 5.539, 4.299], [7.74, 6.013, 6.955], [1.629, 2.644, 0.661], [7.684, 6.981, 1.608], [3.779, 3.525, 2.833], [7.484, 4.983, 9.821], [9.012, 3.898, 4.018], [0.696, 7.797, 1.919], [2.663, 9.802, 0.204], [9.367, 7.431, 4.422]]}}, "run_times": ["melt and quench on the learned potential PET-MAD-S 1.6 (with VASP's single points, to correct its pressure), 6 runs (99 to 102 atoms): 6,328 to 7,363 s each on 4 vCPUs (AMD EPYC).", "r²SCAN+rVV10 relaxation in VASP, 6 runs (99 to 102 atoms): 435 to 997 s each on 16 vCPUs (AMD EPYC, Intel Xeon).", "r²SCAN response to a field in VASP, 4 runs (99 to 102 atoms): 1,849 to 2,723 s each on 16 vCPUs (AMD EPYC).", "r²SCAN+rVV10 force constants in VASP, 4 runs (99 to 102 atoms): 442 to 719 s each on 16 vCPUs (AMD EPYC, Intel Xeon).", "r²SCAN+rVV10 elastic constants in VASP, 6 runs (99 to 102 atoms): 769 to 2,675 s each on 16 vCPUs (AMD EPYC).", "HSE06 levels in VASP, 4 runs (99 to 102 atoms): 205 to 414 s each on 16 vCPUs (AMD EPYC, Intel Xeon).", "r²SCAN optical spectrum in VASP, 4 runs (99 to 102 atoms): 662 to 1,286 s each on 16 vCPUs (AMD EPYC)."]}